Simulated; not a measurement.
{"formula": "LaCo3Ga2", "space_group": "P6/mmm", "property": "vacancy", "of": {"defect": "Co vacancy", "site": ["Co", "6l", 0.1804, 0.3608, 0], "charge": 0}, "method": {"name": "r²SCAN supercell, relaxed in a fixed cell", "program": "dft", "known_error": "In 25 pure metals the vacancy's energy was 0.3 eV from the measured one on average and up to 1.1 eV off; no alloy or metallic compound was checked, and of magnetic compounds only two oxides, whose O vacancies were 0.3 and 0.9 eV too high."}, "notes": ["It is in an antiferromagnetic supercell of 108 atoms that repeats every 12.0 Å.", "An element's sites are numbered in the order in which the structure lists them.", "The remaining notes are on the crystal's structure and ground state.", "r²SCAN puts the magnetic metals Cr, Fe and Co too low in energy beside many of their compounds, so one that has been made can seem unstable, most of all where that element is among its competing phases.", "r²SCAN can give a metal moments that are too large, or that the real one lacks, and can choose the wrong order."], "caution": "Some of these results are doubtful; see the notes after them.", "values": {"formation_energy_with_its_atom_put_in_its_element_eV": 0.22, "the_same_with_no_atom_moved_eV": 0.46, "element_as": "ferromagnetic fcc Co (space group Fm-3m, lower in r²SCAN than its usual form)", "change_of_net_moment_muB": 0.2}, "structure": {"cell": {"a": 8.993, "c": 3.995}, "sites": [["La", "1a", 0, 0, 0], ["La", "2d", "1/3", "2/3", 0.5], ["Co", "3f", 0.5, 0, 0], ["Co", "6l", 0.1804, 0.3608, 0], ["Ga", "6k", 0.3066, 0, 0.5]], "relaxed_in": "r²SCAN", "starting_structure": "a calculated one from the Materials Project"}, "ground_state": {"method": "r²SCAN", "program": "dft", "energy_above_hull_meV_per_atom": 158, "magnetic_order": "antiferromagnetic"}, "notes_on_the_results": {"notes": ["Of the sites that DFT relaxed, the cheapest is Co2.", "Relaxing moves the nearest atoms: 4 Ga by 0.03 Å outwards; 4 Co by 0.06 Å outwards on average; 1 La by 0.23 Å inwards.", "A learned potential (PET-OMat) gave DFT its first guesses, and found no other low minimum by pushing the atoms around this vacancy. Also relaxed: Co1, 0.86 eV higher (its largest move is Co's 0.17 Å). That comparison is only on the relaxation's coarser k-points.", "The crystal lies above a mixture that has elemental Co, so Co's chemical potential in it may be above the element's, which would raise the energy by as much.", "The remaining notes are on the crystal's structure and ground state.", "Another structure of this formula, one built by analogy with a form of CeCo₃Ga₂, in space group P-62m, lies 12 meV per atom below the crystal."]}, "run_times": {"this_property": ["The learned potential PET-OMat, relaxations of a supercell with a vacancy (107 atoms, 2 defect positions): 49 s on 16 vCPUs (AMD EPYC).", "r²SCAN relaxation in a fixed cell, 3 runs (3×3×3 k-mesh, spin-polarised, 5 steps): from 5.1 min to 13 min (both of those: 107 atoms) on 16 vCPUs, summing to 30 min.", "r²SCAN single point, 4 runs (spin-polarised): from 26 s (36 atoms, 81 k-points) to 9.3 min (107 atoms, 3×3×3 k-mesh) on 16 vCPUs (Intel Xeon), summing to 17 min.", "r²SCAN single point (107 atoms, 108 k-points, spin-polarised): 18 min on 32 vCPUs (Intel Xeon).", "Together these used 22 vCPU-hours.", "Its runs, timed or not, include those on the perfect crystal, but not any shared ones behind its element's energy."]}}